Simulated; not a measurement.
{"material": "amorphous SiO₂/largely crystalline HfO₂ with an oxide layer of 50% Ca and 50% Y", "family": "dipole layers between amorphous silica and largely crystalline hafnia", "design": {"dopant": "Ca", "codopant": "Y", "share": 50}, "added_cations_1e14_per_cm2": {"Ca": 3.63, "Y": 3.63}, "method": "Learned potentials made this structure. NEP89 quenched the two films, and PET-MAD relaxed them, and then, with every mass set to 25 u, melted the middle of the stack at 5000 K, held it at 3200 K for 4.5 ps, cooled it to 1400 K in 9 ps and then to 100 K, and relaxed it. r²SCAN at 500 eV (PAW, Γ point, dipole correction) then relaxed it for up to 12 steps, towards 0.12 eV/Å. Atoms tagged 0 stayed where the potentials put them, and those tagged 2 moved as one body. The undoped stacks' and crystalline oxides' values were calculated beforehand in the DFT code, with the same PAW files. A threshold shift is the vacuum step of a blank, which is the same stack with a layer of HfO₂, less this stack's.", "check_against_measurements": "This method missed its check: for six elements, differences between mean shifts were 0.32 V off, where 0.25 was allowed and predicting no change gives 0.44. That supports a large change's direction, and not its size. The other quantities are unchecked. No measured shift was compared for Ca. Measured with Y alone, in other stacks: −0.14 V for 0.1 nm of its oxide, and −0.22 V for 0.7 nm (Zheng et al., IEEE Transactions on Electron Devices, 2022).", "limits": "There is no silicon channel, gate metal or fixed charge, and the layer was put at the interface by hand. The potentials have no explicit long-range electrostatics. PET-MAD's energies favour large dipoles more than r²SCAN's do, so it probably exaggerates differences between layers. The slab's free faces can set its gap. The melt's height is fixed by an assumed volume for each oxide, which the added thickness mostly repeats.", "note": "This is one small glass. Its step scatters from glass to glass by 0.6 to 1.2 V, depending on the layer, so only the mean of many is a prediction. A state's shares are as the DFT code divides it among the atoms, and another division would give other shares.", "zero_of_the_shifts": "The blank only adds HfO₂ to HfO₂, which should shift nothing, yet its vacuum step lies 0.26 ± 0.05 V from that of the stack with no layer, for an unknown cause. So the zero of these shifts is unsure by about that much, and those from the blank were mostly more negative than the measured ones.", "threshold_shift_of_all_cells_V": {"mean": -0.735, "standard_error": 0.08, "cells": 128, "mean_from_the_stack_with_no_layer": -0.47}, "r2SCAN": {"vacuum_step_hafnia_less_silica_eV": -0.638, "slab_gap_eV": 4.31, "highest_filled_state_shares": {"O": 0.96, "Si": 0.01, "Hf": 0.01, "Ca": 0.01, "Y": 0.02}, "lowest_empty_state_shares": {"O": 0.42, "Si": 0.01, "Hf": 0.56, "Ca": 0.01, "Y": 0.0}, "threshold_shift_V": -0.701, "largest_force_left_eV_per_angstrom": 0.077, "dopants": {"Ca": {"effective_coordination_number": 4.88, "oxygen_bond_angstrom": 2.351, "share_of_its_oxygens_on_Si": 0.79, "share_of_its_oxygens_on_Hf": 0.14}, "Y": {"effective_coordination_number": 5.22, "oxygen_bond_angstrom": 2.262, "share_of_its_oxygens_on_Si": 0.56, "share_of_its_oxygens_on_Hf": 0.5}}, "Si_O_Si_bridges": 40, "oxygens_on_one_Si": 16, "O_O_bonds": 0}, "structure_from_the_learned_potentials": {"cell_angstrom": [10.5, 10.5, 29.0], "elements": "O Si O O O O Si O O O Si O O O Si O O Si O Si O Si O O O Si O Si Si O Si Si O O O O Si O O O O O Si O O O O O Si Si Si Si O O O O O O O O Si O O Si Si Si O O Si O Si O Hf O O O Hf Hf Hf O O O Hf Hf O O O Hf Hf O O Hf O O O O Hf O O Hf Hf Hf O O O O O O Hf O Hf O O O O O Hf O Hf Hf O Hf O Hf O O O O O O Hf O Hf O O O O O Hf Hf O O O O Ca Ca Ca O O O O Ca O O O O O O Y Y Y Y", "tags": "101011110110010110111010100010111101110000100001001010100100000101101100222222211122122112121111122112221122211121212121212121212211221212111211111111111111111111", "positions_angstrom": [[8.151, 3.759, 15.226], [9.276, 6.598, 8.838], [1.78, 10.305, 10.814], [2.996, 5.014, 5.121], [6.553, 1.223, 11.347], [3.431, 3.118, 14.511], [4.059, 1.664, 14.785], [9.187, 2.488, 13.159], [1.563, 6.036, 6.852], [8.488, 6.244, 10.186], [9.401, 3.353, 11.801], [9.256, 2.443, 7.406], [2.486, 1.594, 8.845], [10.113, 7.293, 14.61], [8.118, 1.306, 7.294], [8.42, 2.822, 10.615], [6.782, 6.24, 12.478], [5.619, 5.34, 8.392], [3.999, 0.904, 11.06], [2.911, 0.42, 9.905], [6.507, 5.878, 15.82], [3.418, 9.474, 7.375], [5.199, 5.218, 9.929], [8.483, 7.932, 8.32], [10.276, 9.666, 13.277], [4.455, 5.193, 5.824], [5.246, 6.572, 5.462], [1.819, 4.564, 6.188], [9.416, 8.325, 13.61], [4.248, 5.209, 7.482], [4.147, 4.503, 10.929], [1.262, 3.991, 10.196], [1.716, 7.708, 12.283], [9.079, 4.872, 12.224], [0.328, 7.123, 8.784], [9.092, 7.582, 12.179], [9.261, 2.633, 14.84], [2.887, 3.815, 10.166], [0.644, 3.569, 8.693], [4.739, 2.2, 7.538], [10.146, 8.079, 6.41], [4.772, 8.794, 6.799], [7.657, 4.799, 16.346], [6.522, 4.073, 7.873], [7.016, 1.912, 6.261], [3.622, 9.763, 8.978], [6.17, 6.789, 7.92], [8.784, 0.158, 10.8], [5.922, 2.996, 6.782], [5.887, 7.631, 6.546], [7.831, 1.32, 10.285], [8.675, 8.676, 6.894], [1.46, 3.851, 18.047], [8.685, 10.321, 6.943], [0.422, 3.095, 11.259], [0.257, 4.085, 6.085], [2.465, 3.141, 6.71], [8.852, 5.766, 16.837], [2.119, 8.528, 7.228], [7.323, 1.287, 8.709], [10.026, 3.853, 7.539], [3.101, 0.407, 6.642], [5.366, 3.873, 5.522], [8.228, 6.209, 11.817], [0.922, 7.451, 7.291], [5.116, 1.738, 11.89], [5.088, 1.281, 13.451], [9.201, 5.213, 7.939], [1.978, 6.128, 12.264], [4.939, 3.335, 11.72], [3.167, 1.871, 7.39], [7.318, 8.254, 6.056], [9.675, 2.321, 22.349], [8.32, 9.325, 23.81], [3.069, 5.821, 23.82], [8.32, 5.82, 23.811], [9.688, 5.82, 22.343], [7.018, 4.068, 23.449], [9.688, 9.322, 22.341], [9.375, 5.803, 20.181], [4.206, 0.401, 18.279], [6.905, 9.308, 20.123], [1.773, 7.57, 23.45], [7.025, 7.571, 23.441], [1.157, 6.114, 16.636], [8.261, 0.585, 21.859], [5.87, 2.323, 23.878], [0.211, 2.313, 18.744], [8.117, 7.572, 19.692], [3.012, 4.063, 21.869], [1.452, 0.74, 18.169], [1.765, 0.573, 23.457], [6.885, 5.922, 19.437], [4.215, 9.287, 20.247], [6.771, 4.075, 17.542], [8.036, 8.79, 14.348], [5.592, 9.32, 18.628], [0.617, 2.321, 23.879], [5.54, 4.069, 22.065], [5.381, 2.119, 18.119], [2.869, 4.063, 19.685], [4.435, 5.821, 22.347], [0.292, 4.068, 22.066], [5.88, 5.826, 23.869], [0.263, 2.927, 15.372], [9.391, 2.249, 20.297], [3.024, 7.573, 21.865], [5.539, 0.575, 22.065], [4.423, 2.322, 22.356], [1.659, 2.356, 20.137], [2.84, 0.572, 19.721], [4.112, 5.731, 20.252], [5.881, 9.32, 23.871], [6.866, 2.459, 19.661], [5.55, 7.573, 22.053], [7.106, 8.13, 17.858], [7.018, 0.574, 23.448], [9.438, 0.681, 18.272], [4.435, 9.323, 22.349], [0.196, 9.544, 18.448], [3.061, 2.324, 23.838], [3.053, 7.459, 19.793], [8.262, 4.062, 21.861], [7.912, 4.205, 19.705], [0.628, 5.825, 23.874], [1.797, 9.107, 19.569], [3.069, 9.324, 23.821], [4.163, 2.291, 20.028], [0.291, 0.575, 22.066], [3.01, 0.585, 21.87], [5.148, 5.728, 17.493], [3.901, 5.759, 15.969], [1.767, 4.068, 23.456], [8.312, 2.323, 23.829], [1.69, 5.974, 19.5], [0.302, 7.572, 22.056], [3.816, 7.928, 14.107], [8.275, 7.573, 21.856], [8.016, 0.64, 19.741], [0.078, 5.624, 18.228], [9.438, 9.415, 20.18], [0.627, 9.318, 23.872], [4.218, 4.03, 18.117], [9.762, 7.626, 18.379], [10.477, 9.14, 10.985], [8.044, 0.351, 13.285], [0.648, 0.495, 15.254], [3.616, 5.646, 11.983], [6.686, 0.488, 18.147], [0.333, 9.113, 16.483], [9.416, 3.894, 18.369], [3.055, 9.602, 12.767], [1.794, 5.574, 13.793], [8.896, 1.127, 15.214], [4.964, 1.791, 16.141], [4.382, 7.545, 18.207], [2.895, 0.507, 14.657], [1.185, 5.472, 10.947], [8.724, 7.909, 16.317], [2.074, 4.247, 15.696], [5.047, 6.26, 13.986], [1.774, 7.456, 15.096]]}, "structure_after_r2SCAN": {"cell_angstrom": [10.5, 10.5, 29.0], "elements": "O Si O O O O Si O O O Si O O O Si O O Si O Si O Si O O O Si O Si Si O Si Si O O O O Si O O O O O Si O O O O O Si Si Si Si O O O O O O O O Si O O Si Si Si O O Si O Si O Hf O O O Hf Hf Hf O O O Hf Hf O O O Hf Hf O O Hf O O O O Hf O O Hf Hf Hf O O O O O O Hf O Hf O O O O O Hf O Hf Hf O Hf O Hf O O O O O O Hf O Hf O O O O O Hf Hf O O O O Ca Ca Ca O O O O Ca O O O O O O Y Y Y Y", "tags": "101011110110010110111010100010111101110000100001001010100100000101101100222222211122122112121111122112221122211121212121212121212211221212111211111111111111111111", "positions_angstrom": [[8.062, 3.517, 14.913], [9.276, 6.598, 8.838], [1.889, 10.336, 10.88], [2.996, 5.014, 5.121], [6.687, 1.28, 11.342], [3.293, 2.855, 14.201], [3.991, 1.464, 14.569], [9.259, 2.33, 12.979], [1.563, 6.036, 6.852], [8.401, 6.138, 10.094], [9.51, 3.288, 11.701], [9.256, 2.443, 7.406], [2.486, 1.594, 8.845], [10.022, 7.045, 14.349], [8.118, 1.306, 7.294], [8.583, 2.79, 10.462], [6.823, 6.122, 12.428], [5.619, 5.34, 8.392], [4.163, 0.954, 10.868], [2.96, 0.441, 9.899], [6.562, 5.721, 15.642], [3.418, 9.474, 7.375], [5.238, 5.22, 9.929], [8.483, 7.932, 8.32], [10.268, 9.52, 13.18], [4.455, 5.193, 5.824], [5.246, 6.572, 5.462], [1.819, 4.564, 6.188], [9.387, 8.184, 13.432], [4.248, 5.209, 7.482], [4.197, 4.461, 10.901], [1.336, 3.956, 10.145], [1.756, 7.659, 12.168], [9.151, 4.799, 12.126], [0.328, 7.123, 8.784], [9.099, 7.518, 11.963], [9.262, 2.45, 14.648], [2.962, 3.78, 10.104], [0.644, 3.569, 8.693], [4.739, 2.2, 7.538], [10.146, 8.079, 6.41], [4.772, 8.794, 6.799], [7.63, 4.532, 16.072], [6.522, 4.073, 7.873], [7.016, 1.912, 6.261], [3.622, 9.763, 8.978], [6.17, 6.789, 7.92], [8.846, 0.107, 10.708], [5.922, 2.996, 6.782], [5.887, 7.631, 6.546], [7.925, 1.308, 10.238], [8.675, 8.676, 6.894], [1.404, 3.579, 17.736], [8.685, 10.321, 6.943], [0.56, 3.055, 11.243], [0.257, 4.085, 6.085], [2.465, 3.141, 6.71], [8.894, 5.427, 16.51], [2.119, 8.528, 7.228], [7.323, 1.287, 8.709], [10.026, 3.853, 7.539], [3.101, 0.407, 6.642], [5.366, 3.873, 5.522], [8.246, 6.108, 11.726], [0.922, 7.451, 7.291], [5.204, 1.724, 11.81], [5.086, 1.099, 13.301], [9.201, 5.213, 7.939], [1.996, 6.077, 12.15], [5.012, 3.33, 11.722], [3.167, 1.871, 7.39], [7.318, 8.254, 6.056], [9.558, 1.987, 21.992], [8.203, 8.99, 23.453], [2.952, 5.486, 23.463], [8.202, 5.486, 23.454], [9.571, 5.485, 21.986], [6.901, 3.734, 23.092], [9.57, 8.988, 21.984], [9.266, 5.492, 19.824], [4.099, 0.09, 17.93], [6.786, 8.987, 19.803], [1.656, 7.236, 23.092], [6.908, 7.237, 23.084], [1.198, 5.949, 16.453], [8.144, 0.25, 21.502], [5.753, 1.989, 23.52], [0.128, 2.002, 18.376], [8.011, 7.274, 19.362], [2.894, 3.729, 21.511], [1.358, 0.427, 17.775], [1.648, 0.238, 23.1], [6.779, 5.6, 19.087], [4.094, 8.974, 19.898], [6.755, 3.79, 17.25], [7.986, 8.625, 14.137], [5.48, 9.013, 18.306], [0.5, 1.987, 23.522], [5.423, 3.734, 21.708], [5.283, 1.808, 17.865], [2.776, 3.748, 19.36], [4.318, 5.487, 21.99], [0.175, 3.734, 21.709], [5.763, 5.492, 23.512], [0.229, 2.764, 15.241], [9.298, 1.925, 19.932], [2.907, 7.239, 21.508], [5.422, 0.241, 21.708], [4.306, 1.988, 21.999], [1.557, 2.015, 19.772], [2.728, 0.241, 19.362], [4.039, 5.423, 19.874], [5.764, 8.985, 23.514], [6.783, 2.14, 19.345], [5.433, 7.238, 21.696], [6.998, 7.81, 17.56], [6.901, 0.24, 23.091], [9.343, 0.357, 17.925], [4.318, 8.988, 21.992], [0.088, 9.229, 18.101], [2.944, 1.99, 23.48], [2.94, 7.144, 19.451], [8.145, 3.728, 21.504], [7.843, 3.87, 19.359], [0.511, 5.49, 23.516], [1.692, 8.789, 19.199], [2.952, 8.99, 23.464], [4.061, 1.946, 19.714], [0.174, 0.241, 21.709], [2.893, 0.25, 21.513], [5.155, 5.422, 17.348], [3.986, 5.39, 15.745], [1.65, 3.734, 23.099], [8.195, 1.989, 23.471], [1.584, 5.646, 19.266], [0.185, 7.237, 21.699], [3.79, 7.757, 14.063], [8.158, 7.239, 21.498], [7.924, 0.316, 19.393], [0.019, 5.327, 17.942], [9.321, 9.085, 19.826], [0.51, 8.984, 23.515], [4.186, 3.711, 17.866], [9.651, 7.328, 18.036], [10.585, 9.134, 10.93], [8.032, 0.199, 13.138], [0.659, 0.313, 15.094], [3.637, 5.608, 11.922], [6.588, 0.167, 17.824], [0.298, 8.828, 16.156], [9.356, 3.583, 18.046], [3.221, 9.429, 12.676], [1.75, 5.462, 13.629], [8.896, 0.95, 15.029], [4.896, 1.636, 15.899], [4.288, 7.25, 17.891], [2.898, 0.25, 14.494], [1.231, 5.455, 10.817], [8.56, 7.54, 16.019], [2.084, 4.089, 15.449], [5.045, 6.118, 13.894], [1.662, 7.359, 14.932]]}, "run_times": ["melt and quench of 2 cells with the learned potential PET-MAD, 64 runs (162 atoms): 2,284 to 5,014 s each on 4 vCPUs (AMD EPYC, Intel Xeon).", "r²SCAN relaxation, 128 runs (162 atoms): 101 to 951 s each on 16 vCPUs (AMD EPYC, Intel Xeon).", "HSE06 single point, 4 runs (162 atoms): 421 to 576 s each on 16 vCPUs (AMD EPYC)."]}